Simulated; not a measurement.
{"formula": "La2NiGeO6", "space_group": "C2/m", "property": "band gap and magnetic moments under pressure", "method": {"name": "r²SCAN+U (U = 2.4 eV on Ni), from cells of slightly less and more volume with the shape and atoms relaxed, at 0 K", "program": "dft", "known_error": "In our tests of r²SCAN on nine mostly stiff crystals without moments, the gap's dE/d ln V was on average 1.0 eV from the measured one and its dE/dP 7 meV per GPa, though a soft crystal's error per GPa can be many times that, and those tests say nothing of a magnet's slopes."}, "notes": ["The remaining notes are on the crystal's structure and ground state.", "In our tests on oxides of divalent Mn or Ni, the gap in r²SCAN with a U was mostly too narrow, by up to 1.8 eV.", "r²SCAN+U can choose the wrong magnetic order, or give one to a crystal that really has none."], "caution": "Some of these results are doubtful; see the notes after them.", "structure": {"cell": {"a": 9.505, "b": 5.469, "c": 5.549, "beta": 125.39}, "sites": [["La", "4i", 0.2498, 0, 0.7443], ["Ni", "2a", 0, 0, 0], ["Ge", "2d", 0, 0.5, 0.5], ["O", "4i", 0.2611, 0, 0.1871], ["O", "8j", 0.0405, 0.2583, 0.3028]], "relaxed_in": "r²SCAN+U (U = 2.4 eV on Ni)", "starting_structure": "a calculated one from the Alexandria database"}, "values": {"gap_slope_with_pressure_meV_per_GPa": null, "gap_slope_with_log_volume_eV": null, "least_direct_gap_slope_with_log_volume_eV": null, "log_moment_slope_with_log_volume": null, "hydrostatic_bulk_modulus_GPa": null}, "ground_state": {"method": "r²SCAN+U", "program": "dft", "energy_above_hull_meV_per_atom": 0, "band_gap_eV": 3.67, "magnetic_order": "antiferromagnetic"}, "notes_on_the_results": {"notes": ["Under pressure the cell has a strain that costs next to nothing, so no slope is given.", "Its elastic constants didn't settle whether the structure is mechanically stable, and these results are for it with its symmetry kept."]}, "run_times": {"this_property": ["r²SCAN+U relaxation in a fixed cell, 7 runs (20 atoms, 168 k-points, spin-polarised): from 2.7 min (6 steps) to 11 min (7 steps) on 16 vCPUs, summing to 48 min."]}}